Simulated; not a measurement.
{"material": "amorphous SiO₂/largely crystalline HfO₂ with an oxide layer of 75% Y and 25% Nb", "family": "dipole layers between amorphous silica and largely crystalline hafnia", "design": {"dopant": "Nb", "codopant": "Y", "share": 75}, "added_cations_1e14_per_cm2": {"Nb": 1.81, "Y": 5.44}, "method": "Learned potentials made this structure. NEP89 quenched the two films, and PET-MAD relaxed them, and then, with every mass set to 25 u, melted the middle of the stack at 5000 K, held it at 3200 K for 4.5 ps, cooled it to 1400 K in 9 ps and then to 100 K, and relaxed it. r²SCAN at 500 eV (PAW, Γ point, dipole correction) then relaxed it for up to 12 steps, towards 0.12 eV/Å. Atoms tagged 0 stayed where the potentials put them, and those tagged 2 moved as one body. The undoped stacks' and crystalline oxides' values were calculated beforehand in the DFT code, with the same PAW files. A threshold shift is the vacuum step of a blank, which is the same stack with a layer of HfO₂, less this stack's.", "check_against_measurements": "This method missed its check: for six elements, differences between mean shifts were 0.32 V off, where 0.25 was allowed and predicting no change gives 0.44. That supports a large change's direction, and not its size. The other quantities are unchecked. No measured shift was compared for Nb. Measured with Y alone, in other stacks: −0.14 V for 0.1 nm of its oxide, and −0.22 V for 0.7 nm (Zheng et al., IEEE Transactions on Electron Devices, 2022).", "limits": "There is no silicon channel, gate metal or fixed charge, and the layer was put at the interface by hand. The potentials have no explicit long-range electrostatics. PET-MAD's energies favour large dipoles more than r²SCAN's do, so it probably exaggerates differences between layers. The slab's free faces can set its gap. The melt's height is fixed by an assumed volume for each oxide, which the added thickness mostly repeats.", "note": "This is one small glass. Its step scatters from glass to glass by 0.6 to 1.2 V, depending on the layer, so only the mean of many is a prediction. A state's shares are as the DFT code divides it among the atoms, and another division would give other shares.", "zero_of_the_shifts": "The blank only adds HfO₂ to HfO₂, which should shift nothing, yet its vacuum step lies 0.26 ± 0.05 V from that of the stack with no layer, for an unknown cause. So the zero of these shifts is unsure by about that much, and those from the blank were mostly more negative than the measured ones.", "threshold_shift_of_all_cells_V": {"mean": -0.374, "standard_error": 0.071, "cells": 128, "mean_from_the_stack_with_no_layer": -0.109}, "r2SCAN": {"vacuum_step_hafnia_less_silica_eV": -1.007, "slab_gap_eV": 3.621, "highest_filled_state_shares": {"O": 0.95, "Si": 0.02, "Hf": 0.01, "Y": 0.02, "Nb": 0.0}, "lowest_empty_state_shares": {"O": 0.32, "Si": 0.0, "Hf": 0.07, "Y": 0.01, "Nb": 0.6}, "threshold_shift_V": -0.67, "largest_force_left_eV_per_angstrom": 0.089, "dopants": {"Nb": {"effective_coordination_number": 4.59, "oxygen_bond_angstrom": 1.931, "share_of_its_oxygens_on_Si": 0.3, "share_of_its_oxygens_on_Hf": 0.7}, "Y": {"effective_coordination_number": 5.11, "oxygen_bond_angstrom": 2.251, "share_of_its_oxygens_on_Si": 0.33, "share_of_its_oxygens_on_Hf": 0.7}}, "Si_O_Si_bridges": 40, "oxygens_on_one_Si": 16, "O_O_bonds": 0}, "structure_from_the_learned_potentials": {"cell_angstrom": [10.5, 10.5, 29.0], "elements": "O O O O Si O O Si Si Si O O Si O O O O Si Si O O O O O Si Si O Si O O O O O Si Si Si O Si Si Si Si O O O O O O Si O O O O O O O O O O Si Si Si O O Si O O Si O O O Si O O O Hf O O Hf O O O Hf O O Hf O Hf Hf O O O O Hf Hf Hf O O O Hf Hf O O O O O O O Hf Hf Hf Hf O O Hf Hf O O O O Hf O O Hf Hf O Hf O Hf O O O Hf O O O O O O Hf O O O O O Y O Y O O Y O Y O O O Nb O O O Y Y O Nb O O O", "tags": "0100101111100111011011101001101010000000011100100110101000010000011011102121121212222122211211122112222222111111122211111211211212121212222212111111111111111111111111", "positions_angstrom": [[6.782, 2.084, 7.364], [8.776, 5.617, 10.184], [2.41, 1.189, 8.162], [6.141, 0.869, 5.125], [3.392, 5.581, 14.283], [6.708, 7.78, 6.393], [4.921, 7.663, 11.88], [6.754, 10.163, 14.91], [0.823, 2.961, 13.436], [5.669, 7.535, 15.522], [10.389, 1.701, 12.717], [4.824, 8.987, 5.246], [7.979, 6.825, 6.811], [5.311, 2.826, 11.568], [4.641, 5.779, 10.114], [0.784, 2.766, 18.06], [10.348, 5.186, 8.046], [2.406, 0.471, 9.588], [9.575, 6.453, 9.094], [9.706, 1.882, 7.767], [1.335, 0.911, 10.702], [5.014, 8.444, 16.751], [0.627, 2.906, 15.079], [5.014, 4.557, 7.562], [4.783, 2.132, 10.232], [10.426, 5.354, 6.431], [1.465, 5.712, 5.979], [10.363, 0.718, 11.355], [2.193, 9.397, 9.208], [2.702, 5.34, 8.257], [0.206, 4.427, 13.152], [10.083, 3.88, 5.874], [0.093, 9.879, 14.973], [9.359, 0.531, 8.601], [7.016, 2.098, 5.752], [4.957, 0.007, 5.853], [5.346, 5.989, 5.303], [6.513, 0.741, 8.221], [1.21, 9.049, 7.885], [5.143, 7.518, 5.913], [9.977, 2.309, 6.22], [6.786, 6.726, 16.363], [9.896, 7.218, 12.674], [1.645, 8.426, 12.279], [9.336, 6.486, 5.936], [7.905, 10.429, 8.24], [3.78, 0.79, 10.407], [2.366, 6.455, 7.13], [0.948, 1.643, 5.886], [0.016, 7.516, 10.05], [6.055, 1.328, 9.635], [7.331, 5.355, 7.0], [3.712, 5.419, 12.679], [8.602, 1.874, 5.412], [4.008, 3.314, 9.445], [1.222, 7.476, 7.675], [6.362, 3.542, 5.351], [3.753, 7.246, 6.776], [2.174, 0.802, 6.566], [4.873, 6.082, 11.722], [5.979, 4.816, 6.281], [10.334, 9.829, 8.16], [5.356, 10.391, 7.45], [4.13, 4.898, 8.878], [1.809, 9.721, 6.537], [6.238, 5.247, 12.21], [6.314, 3.587, 12.596], [3.577, 0.885, 5.745], [9.352, 1.065, 10.143], [7.863, 3.329, 12.568], [0.14, 8.136, 11.594], [8.545, 7.534, 8.131], [7.466, 5.468, 22.049], [3.126, 9.312, 14.358], [2.214, 6.587, 22.346], [9.143, 6.028, 20.28], [1.634, 5.242, 16.957], [9.216, 1.336, 22.347], [9.132, 3.567, 19.436], [7.464, 7.994, 21.857], [10.323, 10.456, 17.994], [3.964, 4.003, 23.446], [3.956, 2.747, 21.862], [5.715, 7.96, 23.808], [2.214, 1.338, 22.347], [9.659, 5.079, 17.167], [5.716, 6.586, 22.34], [3.964, 9.252, 23.443], [2.217, 5.153, 23.875], [7.378, 1.077, 18.366], [3.725, 3.216, 18.112], [0.461, 7.994, 21.859], [7.313, 10.146, 19.758], [6.163, 7.234, 18.43], [0.026, 5.315, 19.033], [5.718, 5.152, 23.869], [0.463, 2.744, 21.864], [0.298, 7.337, 18.472], [3.932, 10.064, 19.901], [5.716, 1.336, 22.345], [9.215, 2.708, 23.817], [2.212, 7.96, 23.815], [5.715, 10.4, 23.872], [2.216, 10.402, 23.873], [3.964, 0.221, 22.053], [7.464, 2.744, 21.861], [5.908, 6.13, 20.243], [1.276, 8.39, 14.499], [9.513, 1.807, 18.383], [2.225, 3.248, 16.808], [2.324, 7.132, 17.99], [1.964, 5.646, 19.714], [7.882, 8.56, 18.606], [0.464, 9.249, 23.444], [7.465, 9.248, 23.442], [9.216, 10.399, 23.874], [5.905, 3.461, 19.636], [5.54, 3.269, 14.001], [5.618, 0.882, 20.228], [5.542, 2.092, 18.234], [2.182, 8.528, 16.52], [7.466, 0.219, 22.055], [0.151, 5.344, 15.321], [3.734, 10.004, 16.23], [9.214, 7.957, 23.812], [7.524, 4.584, 20.105], [4.146, 0.42, 18.066], [7.466, 4.002, 23.442], [6.305, 3.354, 16.837], [9.214, 5.151, 23.871], [3.265, 4.145, 15.051], [0.466, 4.0, 23.448], [1.941, 6.309, 14.458], [5.714, 2.711, 23.813], [7.45, 0.542, 13.771], [0.466, 0.217, 22.054], [0.467, 5.466, 22.055], [2.214, 2.711, 23.819], [9.217, 6.585, 22.342], [3.956, 7.996, 21.859], [8.781, 2.616, 16.614], [3.964, 5.47, 22.054], [10.331, 7.245, 15.525], [9.179, 0.622, 20.228], [4.06, 4.769, 19.714], [10.04, 9.678, 11.682], [3.711, 9.342, 12.273], [2.357, 2.625, 13.039], [6.23, 8.642, 14.459], [8.782, 5.308, 12.286], [5.594, 8.866, 19.597], [9.229, 1.097, 14.829], [8.572, 4.933, 14.895], [4.576, 6.54, 14.868], [4.226, 6.394, 18.245], [3.944, 2.208, 14.092], [4.342, 0.794, 13.085], [7.35, 5.407, 18.276], [2.216, 0.599, 20.302], [0.624, 9.646, 19.909], [9.449, 8.712, 16.936], [2.595, 8.646, 19.315], [7.866, 4.404, 16.582], [3.088, 1.559, 15.719], [7.973, 10.025, 15.994], [5.436, 0.412, 15.555]]}, "structure_after_r2SCAN": {"cell_angstrom": [10.5, 10.5, 29.0], "elements": "O O O O Si O O Si Si Si O O Si O O O O Si Si O O O O O Si Si O Si O O O O O Si Si Si O Si Si Si Si O O O O O O Si O O O O O O O O O O Si Si Si O O Si O O Si O O O Si O O O Hf O O Hf O O O Hf O O Hf O Hf Hf O O O O Hf Hf Hf O O O Hf Hf O O O O O O O Hf Hf Hf Hf O O Hf Hf O O O O Hf O O Hf Hf O Hf O Hf O O O Hf O O O O O O Hf O O O O O Y O Y O O Y O Y O O O Nb O O O Y Y O Nb O O O", "tags": "0100101111100111011011101001101010000000011100100110101000010000011011102121121212222122211211122112222222111111122211111211211212121212222212111111111111111111111111", "positions_angstrom": [[6.782, 2.084, 7.364], [8.683, 5.552, 10.114], [2.41, 1.189, 8.162], [6.141, 0.869, 5.125], [3.295, 5.272, 14.14], [6.708, 7.78, 6.393], [4.872, 7.482, 11.923], [6.619, 9.884, 14.774], [0.763, 2.708, 13.3], [5.561, 7.248, 15.335], [10.318, 1.444, 12.673], [4.824, 8.987, 5.246], [7.979, 6.825, 6.811], [5.119, 2.702, 11.613], [4.701, 5.744, 10.087], [0.624, 2.221, 17.818], [10.348, 5.186, 8.046], [2.391, 0.425, 9.562], [9.528, 6.384, 9.057], [9.706, 1.882, 7.767], [1.287, 0.747, 10.673], [4.844, 8.082, 16.57], [0.565, 2.645, 14.934], [5.014, 4.557, 7.562], [4.721, 2.095, 10.193], [10.426, 5.354, 6.431], [1.465, 5.712, 5.979], [10.309, 0.53, 11.294], [2.231, 9.352, 9.17], [2.702, 5.34, 8.257], [0.11, 4.155, 13.01], [10.083, 3.88, 5.874], [-0.019, 9.498, 14.755], [9.359, 0.531, 8.601], [7.016, 2.098, 5.752], [4.957, 0.007, 5.853], [5.346, 5.989, 5.303], [6.513, 0.741, 8.221], [1.21, 9.049, 7.885], [5.143, 7.518, 5.913], [9.977, 2.309, 6.22], [6.729, 6.494, 16.152], [9.891, 7.033, 12.616], [1.584, 8.212, 12.125], [9.336, 6.486, 5.936], [7.905, 10.429, 8.24], [3.752, 0.753, 10.358], [2.366, 6.455, 7.13], [0.948, 1.643, 5.886], [0.005, 7.381, 9.977], [6.034, 1.342, 9.625], [7.331, 5.355, 7.0], [3.628, 5.162, 12.532], [8.602, 1.874, 5.412], [3.987, 3.305, 9.419], [1.222, 7.476, 7.675], [6.362, 3.542, 5.351], [3.753, 7.246, 6.776], [2.174, 0.802, 6.566], [4.838, 5.915, 11.719], [5.979, 4.816, 6.281], [10.334, 9.829, 8.16], [5.356, 10.391, 7.45], [4.13, 4.898, 8.878], [1.809, 9.721, 6.537], [6.187, 5.078, 12.225], [6.258, 3.403, 12.548], [3.577, 0.885, 5.745], [9.317, 1.033, 10.138], [7.78, 3.117, 12.301], [0.079, 7.963, 11.507], [8.545, 7.534, 8.131], [7.218, 4.888, 21.788], [2.98, 8.991, 14.175], [1.966, 6.008, 22.085], [8.892, 5.555, 20.017], [1.454, 4.805, 16.814], [8.968, 0.756, 22.086], [8.917, 3.085, 19.176], [7.216, 7.415, 21.596], [10.103, 9.946, 17.77], [3.716, 3.424, 23.185], [3.708, 2.167, 21.602], [5.466, 7.38, 23.548], [1.966, 0.759, 22.086], [9.491, 4.628, 16.993], [5.468, 6.006, 22.08], [3.715, 8.673, 23.183], [1.969, 4.574, 23.614], [7.183, 0.601, 18.137], [3.554, 2.757, 17.881], [0.213, 7.414, 21.598], [7.083, 9.671, 19.525], [5.952, 6.786, 18.197], [-0.153, 4.895, 18.851], [5.469, 4.572, 23.608], [0.214, 2.165, 21.604], [0.112, 6.887, 18.274], [3.685, 9.589, 19.659], [5.467, 0.756, 22.084], [8.967, 2.129, 23.556], [1.964, 7.381, 23.554], [5.466, 9.82, 23.611], [1.967, 9.822, 23.612], [3.716, -0.358, 21.792], [7.216, 2.164, 21.6], [5.685, 5.625, 19.979], [1.133, 8.004, 14.311], [9.34, 1.307, 18.189], [2.048, 2.816, 16.61], [2.15, 6.7, 17.742], [1.774, 5.21, 19.56], [7.69, 8.083, 18.431], [0.216, 8.67, 23.183], [7.217, 8.669, 23.181], [8.967, 9.819, 23.613], [5.701, 2.964, 19.381], [5.556, 3.022, 13.967], [5.384, 0.392, 19.974], [5.349, 1.593, 17.979], [2.053, 8.126, 16.321], [7.217, -0.36, 21.794], [0.005, 4.951, 15.187], [3.587, 9.64, 16.017], [8.966, 7.378, 23.551], [7.298, 4.087, 19.822], [3.868, -0.007, 17.86], [7.218, 3.422, 23.181], [6.173, 2.866, 16.627], [8.965, 4.572, 23.61], [3.198, 3.834, 14.898], [0.217, 3.421, 23.187], [1.832, 5.949, 14.33], [5.465, 2.132, 23.552], [7.307, 0.294, 13.652], [0.217, -0.362, 21.793], [0.218, 4.886, 21.794], [1.965, 2.131, 23.558], [8.968, 6.005, 22.081], [3.708, 7.416, 21.598], [8.669, 2.147, 16.397], [3.716, 4.89, 21.793], [10.192, 6.846, 15.358], [8.957, 0.119, 19.992], [3.855, 4.293, 19.455], [9.952, 9.493, 11.555], [3.627, 9.131, 12.15], [2.285, 2.392, 12.862], [6.064, 8.391, 14.285], [8.704, 5.102, 12.182], [5.366, 8.395, 19.356], [9.15, 0.689, 14.669], [8.426, 4.52, 14.713], [4.492, 6.216, 14.701], [4.029, 5.932, 17.968], [3.895, 1.997, 13.917], [4.317, 0.523, 13.011], [7.112, 4.924, 17.991], [1.954, 0.083, 20.049], [0.384, 9.078, 19.66], [9.181, 8.216, 16.742], [2.389, 8.145, 19.109], [7.73, 3.892, 16.376], [2.995, 1.239, 15.463], [7.867, 9.648, 15.796], [5.347, 0.089, 15.537]]}, "run_times": ["melt and quench of 2 cells with the learned potential PET-MAD, 64 runs (166 atoms): 2,129 to 5,341 s each on 4 vCPUs (AMD EPYC, Intel Xeon).", "r²SCAN relaxation, 128 runs (166 atoms): 112 to 781 s each on 16 vCPUs (AMD EPYC, Intel Xeon).", "HSE06 single point, 4 runs (166 atoms): 390 to 720 s each on 16 vCPUs (AMD EPYC, Intel Xeon)."]}